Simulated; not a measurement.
{"material": "amorphous Si₂₈Se₇₂", "family": "infrared chalcogenide glasses", "design": {"base": "Se", "second": "Si", "second_percent": 28, "third": null, "third_percent": 0, "fourth": null, "fourth_percent": 0}, "nominal_atomic_percent": {"Se": 72.0, "Si": 28.0}, "method": "One cell of this glass, which learned potentials quenched from the melt and DFT then relaxed. One cell's values scatter about the glass's. The melts were cooled under a load, which was chosen to bring six trial glasses near their measured densities. So fast a quench leaves more disorder than a real glass has, and the composition may really crystallise or unmix. VASP then calculated the cells in r²SCAN+rVV10 at one k-point, without spin. A cell counts as relaxed if no force is over 0.15 eV/Å. A learned potential proposes how the ions follow a strain or a field, and directions in which it slides are pinned. That can leave one cell's modulus a fifth too high. The moduli are Voigt's averages, an upper bound. Neighbours are counted within 0.4 Å of the sum of their covalent radii but not across four-membered rings, and their means are over the atoms. The mean bond length averages each kind of bond's median. The formation energy is from the elements' crystals and molecules, whose runs had their own cutoff and k-meshes, with no correction. The electrons' responses are plain r²SCAN's. The spectrum is of independent electrons on a finer mesh, with the empty bands raised by HSE06's shift. Tauc's line is fitted where α is 100,000 to 400,000 per cm. The index is at 1550 nm, from that spectrum alone. The index leaves out the defects' absorption, below the Tauc gap or under 0.25 eV in r²SCAN. A nearly gapless cell's index can be a fifth from the others'.", "check_against_measurements": {"summary": "Against measurements on chalcogenide films and glasses, this method's mean error, and its root-mean-square error in a change, were: density 3% low and 4% (32 cases, and 1 with no value); Young's modulus 14% low and 20% (32 cases); index 7% high and 11% (18 cases); dielectric constant κ 4% high and 24% (8 cases, and 2 with no value); Tauc gap 22% low and 29% (27 cases). Over amorphous materials of all sorts, they were 1% high and 2% for 50 bond lengths, and 1% high and 13% for 53 coordination numbers. Between like materials the Tauc gap did no better than predicting no change. There were too few cases to judge dielectric constant κ. No formation energy or thermal conductivity was compared.", "properties": {"density": {"bar": "met", "least_change_taken_as_resolved": "10%"}, "Young's modulus": {"bar": "missed, with an error in a change of 20%, against a bar of 13% and 44% for predicting no change", "least_change_taken_as_resolved": "22%"}, "refractive index": {"bar": "missed, with an error in a change of 11%, against a bar of 3.5% and 22% for predicting no change", "least_change_taken_as_resolved": "13%"}, "mean bond length": {"bar": "missed, with an error in a change of 2.7% among films, against a bar of 2% and 22% for predicting no change", "least_change_taken_as_resolved": "4%"}, "mean coordination number": {"bar": "missed, with an error in a change of 13% (15% among films), against a bar of 10% and 69% for predicting no change", "least_change_taken_as_resolved": "17%"}}, "failed": {"Tauc gap, between like materials": "an error in a change of 29%, against a bar of 9% and 24% for predicting no change"}}, "atoms_in_the_cell": {"Se": 72, "Si": 28}, "density_g_per_cm3": 3.443, "youngs_modulus_gpa": 13.355, "mean_coordination": 2.56, "mean_bond_length_angstrom": 2.303, "formation_energy_ev_per_atom": -0.336, "static_dielectric_constant": 5.997, "refractive_index": 2.153, "tauc_gap_ev": 2.373, "bulk_modulus_gpa": 10.775, "shear_modulus_gpa": 5.163, "electronic_dielectric_constant": 4.733, "hse06_gap_between_levels_at_gamma_ev": 2.524, "failures": [], "structure_from_the_learned_potential": {"cubic_cell_side_angstrom": 14.574, "positions_angstrom": {"Se": [[11.075, 0.956, 10.49], [11.977, 6.649, 8.742], [5.911, 2.946, 7.082], [9.704, 7.183, 9.218], [2.483, 1.645, 10.319], [8.928, 1.905, 5.059], [9.361, 10.223, 6.965], [11.25, 9.169, 11.17], [6.67, 7.985, 9.051], [5.981, 2.922, 10.703], [4.949, 13.86, 11.061], [8.523, 9.203, 3.659], [0.644, 3.775, 3.617], [14.012, 13.032, 9.746], [6.486, 4.343, 13.783], [3.019, 13.877, 1.628], [12.295, 8.408, 5.869], [11.235, 4.41, 11.902], [14.261, 0.863, 1.388], [1.374, 7.989, 6.278], [1.533, 13.428, 12.683], [7.791, 12.93, 4.606], [14.221, 11.437, 6.328], [4.403, 6.591, 11.449], [12.369, 6.181, 3.181], [13.612, 10.182, 13.385], [14.145, 8.925, 9.12], [0.486, 11.604, 1.825], [12.327, 13.394, 13.403], [3.77, 1.571, 4.086], [9.444, 11.995, 1.266], [0.433, 0.09, 4.742], [12.331, 9.795, 2.502], [9.93, 10.266, 12.811], [14.176, 6.763, 11.851], [1.006, 8.129, 3.917], [13.882, 4.354, 0.307], [1.648, 2.471, 7.001], [9.264, 3.588, 8.491], [3.318, 5.096, 5.276], [12.187, 2.422, 6.201], [6.402, 4.275, 3.836], [13.464, 0.098, 8.13], [6.413, 10.412, 11.495], [7.954, 9.09, 12.848], [5.691, 9.92, 1.157], [7.444, 6.712, 1.467], [3.803, 1.717, 13.791], [8.408, 0.697, 1.896], [5.932, 10.563, 6.388], [11.415, 7.214, 14.385], [3.028, 4.886, 12.256], [0.486, 7.688, 0.946], [14.22, 1.897, 12.447], [11.436, 13.899, 3.872], [10.933, 1.897, 14.174], [4.889, 7.858, 13.411], [6.842, 6.537, 7.167], [3.709, 5.622, 1.512], [3.471, 10.024, 2.065], [11.447, 3.001, 2.672], [6.0, 13.228, 14.513], [9.924, 5.497, 5.634], [7.726, 11.369, 9.835], [5.249, 13.524, 2.179], [8.569, 14.045, 12.632], [2.449, 13.388, 7.692], [5.368, 0.745, 7.748], [2.799, 11.495, 13.241], [5.067, 7.897, 4.242], [13.743, 3.711, 9.543], [1.651, 10.146, 9.29]], "Si": [[0.889, 0.32, 6.993], [8.925, 5.708, 7.663], [13.265, 8.167, 3.84], [10.094, 3.349, 6.397], [13.686, 2.954, 2.132], [5.567, 6.141, 0.256], [0.764, 11.958, 8.259], [10.699, 0.234, 12.637], [13.148, 6.376, 1.062], [11.083, 1.529, 4.401], [4.692, 1.228, 9.867], [6.596, 8.465, 2.668], [2.56, 11.749, 0.921], [4.753, 3.417, 12.574], [4.768, 3.326, 5.136], [12.494, 2.653, 11.136], [3.182, 0.334, 12.06], [14.169, 9.242, 6.86], [1.614, 2.031, 4.754], [12.721, 5.485, 10.578], [12.633, 8.217, 12.735], [14.033, 9.75, 0.983], [4.689, 5.754, 3.568], [7.38, 9.954, 8.058], [7.915, 10.737, 5.257], [12.979, 0.896, 14.081], [9.346, 13.487, 2.994], [8.194, 13.652, 0.289]]}}, "structure_relaxed_by_dft": {"cubic_cell_side_angstrom": 14.615, "positions_angstrom": {"Se": [[11.161, 0.961, 10.522], [11.949, 6.708, 8.85], [5.994, 2.85, 6.946], [9.686, 7.216, 9.371], [2.429, 1.59, 10.332], [8.971, 1.978, 5.055], [9.397, 10.106, 6.981], [11.291, 9.27, 11.223], [6.676, 8.077, 9.214], [5.881, 2.99, 10.643], [4.968, 13.911, 11.047], [8.547, 9.248, 3.6], [0.62, 3.823, 3.622], [14.004, 13.088, 9.716], [6.424, 4.373, 13.753], [3.106, 13.865, 1.638], [12.369, 8.355, 5.931], [11.278, 4.397, 11.967], [14.362, 0.914, 1.388], [1.4, 7.96, 6.305], [1.582, 13.401, 12.731], [7.893, 12.929, 4.656], [14.252, 11.418, 6.327], [4.315, 6.572, 11.408], [12.33, 6.195, 3.183], [13.677, 10.209, 13.471], [14.203, 8.962, 9.173], [0.513, 11.604, 1.872], [12.466, 13.436, 13.404], [3.73, 1.548, 4.06], [9.615, 12.084, 1.285], [0.379, 0.136, 4.728], [12.387, 9.816, 2.576], [9.969, 10.375, 12.864], [14.188, 6.805, 11.913], [0.992, 8.031, 3.947], [13.874, 4.392, 0.297], [1.634, 2.495, 6.995], [9.253, 3.598, 8.535], [3.322, 5.096, 5.238], [12.207, 2.543, 6.227], [6.392, 4.251, 3.766], [13.473, 0.077, 8.061], [6.477, 10.599, 11.553], [7.978, 9.209, 12.879], [5.622, 9.815, 1.074], [7.468, 6.737, 1.394], [3.826, 1.703, 13.797], [8.435, 0.692, 1.943], [5.987, 10.572, 6.414], [11.424, 7.293, 14.441], [2.93, 4.882, 12.26], [0.462, 7.693, 1.003], [14.314, 1.948, 12.501], [11.506, 13.996, 3.949], [11.017, 1.864, 14.23], [4.831, 7.873, 13.346], [6.768, 6.54, 7.404], [3.707, 5.781, 1.486], [3.471, 9.988, 2.09], [11.477, 2.999, 2.647], [6.128, 13.145, 14.564], [9.853, 5.597, 5.737], [7.8, 11.449, 9.836], [5.317, 13.363, 2.184], [8.665, 14.096, 12.693], [2.426, 13.417, 7.647], [5.321, 0.729, 7.726], [2.878, 11.505, 13.316], [5.182, 7.87, 4.285], [13.801, 3.756, 9.6], [1.643, 10.216, 9.34]], "Si": [[0.875, 0.33, 6.978], [8.889, 5.752, 7.795], [13.295, 8.141, 3.882], [10.089, 3.429, 6.433], [13.716, 2.991, 2.126], [5.561, 6.205, 0.182], [0.74, 11.999, 8.257], [10.802, 0.222, 12.67], [13.14, 6.408, 1.074], [11.134, 1.594, 4.429], [4.65, 1.235, 9.851], [6.621, 8.464, 2.635], [2.593, 11.742, 0.959], [4.68, 3.443, 12.555], [4.763, 3.305, 5.069], [12.572, 2.661, 11.191], [3.188, 0.309, 12.078], [14.25, 9.227, 6.898], [1.588, 2.068, 4.742], [12.739, 5.509, 10.646], [12.652, 8.279, 12.786], [14.075, 9.773, 1.037], [4.703, 5.774, 3.54], [7.423, 9.978, 8.112], [7.972, 10.721, 5.274], [13.083, 0.902, 14.117], [9.432, 13.544, 3.034], [8.291, 13.697, 0.318]]}}, "run_times": ["melt and quench on a learned NEP in LAMMPS, and an anneal on PET-MAD-S 1.6, 6 runs (100 atoms): 852 to 1,388 s each on 4 vCPUs (AMD EPYC).", "r²SCAN+rVV10 relaxation in VASP, 6 runs (100 atoms): 338 to 1,317 s each on 16 vCPUs (AMD EPYC, Intel Xeon).", "r²SCAN response to a field in VASP, 4 runs (100 atoms): 1,826 to 3,487 s each on 16 vCPUs (AMD EPYC).", "r²SCAN+rVV10 force constants in VASP, 4 runs (100 atoms): 568 to 678 s each on 16 vCPUs (AMD EPYC).", "r²SCAN+rVV10 elastic constants in VASP, 6 runs (100 atoms): 761 to 1,669 s each on 16 vCPUs (AMD EPYC).", "HSE06 levels in VASP, 4 runs (100 atoms): 177 to 653 s each on 16 vCPUs (AMD EPYC).", "r²SCAN optical spectrum in VASP, 4 runs (100 atoms): 422 to 841 s each on 16 vCPUs (AMD EPYC, Intel Xeon)."]}